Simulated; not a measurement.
{"formula": "HfTiO4", "space_group": "I4_1/a", "property": "point defect", "of": {"defect": "Ti on Hf's site"}, "method": {"name": "HSE06 supercell at one k-point, with the atoms held where r²SCAN left them after a search in PBEsol, and corrected for its size", "program": "VASP 6.6.1, with our DFT code for the band gap and the permittivities, and pydefect 0.10.1 for the correction"}, "notes": ["Charges from +2 to −2 were calculated, in a supercell of 96 atoms whose images lie 9.9 Å apart. There, at one mean-value k-point, away from Γ, VASP relaxed 20 defect structures with PBEsol, and then, with r²SCAN, the best at each charge that the defect held. A relaxation stops, often at its first step in the second functional, once it is predicted to gain under 4 meV more in the first or 8 meV in the second, and that gain is counted. One that runs out of steps may have up to 50 meV left. The size correction (after Kumagai and Oba) uses a static permittivity of 16 to 34 by axis.", "Each charge's spin was chosen at a k-point that splits degenerate levels, and in PBEsol unless another came close there, so a higher one may be the true one. An electron that might trap itself beside it wasn't sought. This Ti has no valence electron left to give once the defect's charge is 0, so at +2 the further holes are on the host's atoms. Only the nearest neighbours are listed, so longer bonds may be left out.", "The remaining notes are on the crystal's structure and ground state.", "In a wide-gap oxide of Ti, V, Nb, Ta, Mo or W, the gap in r²SCAN is typically 0 to 15% below the measured edge of absorption, by our tests."], "caution": "Some of these results are doubtful; see the notes after them.", "structure": {"origin_choice": 2, "cell": {"a": 4.944, "c": 10.421}, "sites": [["Hf", "4a", 0, 0.25, 0.125], ["Ti", "4b", 0, 0.25, 0.625], ["O", "16f", 0.1862, 0.0172, 0.2885]], "relaxed_in": "r²SCAN", "starting_structure": "a calculated one from the Alexandria database"}, "values": {"host_band_gap_eV": 4.97, "stable_charges": [2, 0, -1, -2], "transition_levels": [{"charges": "+2/0", "above_valence_band_eV": 0.85, "below_conduction_band_eV": 4.12}, {"charges": "0/-1", "above_valence_band_eV": 3.5, "below_conduction_band_eV": 1.47}, {"charges": "-1/-2", "above_valence_band_eV": 4.69, "below_conduction_band_eV": 0.28}]}, "ground_state": {"method": "r²SCAN", "program": "our DFT code", "energy_above_hull_meV_per_atom": 19, "magnetic_order": "none"}, "notes_on_the_results": {"notes": ["VASP then ran HSE06 on five of the defect's structures and on the perfect cell, with the atoms held. Those are the states that were stable in r²SCAN or might become so, with any other spin that lay lowest in PBEsol but that neither of the two could hold, and the hybrid hasn't tested any other charge. The valence-band top is the perfect cell's highest level, moved by r²SCAN's step from its k-point to the true top, and the gap of 5.0 eV is HSE06's by our DFT code. These values leave out spin–orbit coupling, which hardly changes the ground state's gap.", "As the Fermi level rises through the gap, the defect's charge goes from +2 to 0, then −1, then −2. (+2/0) lies 0.85 eV above the valence-band top and 4.12 eV below the conduction-band bottom. It takes more than one electron at once (negative U), and there the charge +1 lies 0.34 eV higher. (0/−1) lies 3.50 eV above the valence-band top and 1.47 eV below the conduction-band bottom. (−1/−2) lies 4.69 eV above the valence-band top and 0.28 eV below the conduction-band bottom.", "Counting from the valence-band top, the study from r²SCAN's energies, in the same gap, has (+2/0) at 0.67 eV; (0/−1) at 3.70 eV; (−1/−2) at 4.22 eV.", "At a charge of 0, it has 6 O at 1.91 to 2.17 Å, where Hf had 8 O at 2.13 to 2.25 Å (of which 2 O are now 2.78 to 2.82 Å away). At a charge of −1, with one unpaired electron and 87% of the atoms' spin on one Ti, it has 6 O at 2.01 to 2.16 Å, where Hf had 8 O at 2.13 to 2.25 Å (of which 2 O are now 2.82 to 2.85 Å away), and lies 0.3 Å off the site. At a charge of −2, with two unpaired electrons and 78% of the atoms' spin on two Ti, it has 6 O at 2.01 to 2.14 Å, where Hf had 8 O at 2.13 to 2.25 Å (of which 2 O are now 2.88 Å away), and lies 0.3 Å off the site. At a charge of +2, it has 7 O at 1.95 to 2.28 Å, where Hf had 8 O at 2.13 to 2.25 Å (of which 1 O is now 2.95 Å away), and lies 0.4 Å off the site, and one O atom has moved 1.3 Å off its site, and two O have formed a bond of 1.47 Å.", "At a charge of −2, HSE06 leaves a force of 1.9 eV/Å, net of any in the perfect cell, on an atom, so that state might gain up to some tenths of an eV by relaxing.", "Where Ti has a partly filled d or f shell, its levels are less sure, since its structures and spins come from semilocal functionals, and a hybrid too can misplace such a shell. That near the conduction-band bottom, and at so high a charge, (−1/−2) may not lie in the gap at all, given the error of the correction for the cell's size.", "In the study in r²SCAN, but for the move of the valence-band top to HSE06's, the last hole at a charge of +2 is bound hardly more deeply, if at all, than one that traps itself in the perfect crystal, which gains 0.51 eV with its self-interaction avoided. So it may belong or pass to the host, and that charge may not be stable. In the study in r²SCAN, the last electron at a charge of −2 is bound hardly more deeply, if at all, than one that traps itself in the perfect crystal, which gains 0.65 eV with its self-interaction avoided. So it may belong or pass to the host, and that charge may not be stable. In such a compound of Ti, HSE06's gap may be too wide as well as too narrow, and the levels' depths err with it."], "on_the_method": {"known_error": "This sort of defect wasn't checked systematically, but donors' levels deeper than 0.1 eV were 0.3 eV from measured ones on average, and anion vacancies' 0.5 eV."}}, "run_times": {"this_property": ["Our DFT code, r²SCAN single point (12 atoms, 75 k-points): 7 s on 4 vCPUs (Intel Xeon).", "Our DFT code, HSE06 single point with band energies (12 atoms, 4×4×4 k-mesh, bands at 3 k-points): 39 s on 16 vCPUs (AMD EPYC).", "Our DFT code, r²SCAN single point with band energies (12 atoms, 147 k-points, bands at 4 k-points): 9 s on 4 vCPUs (AMD EPYC).", "Our DFT code, r²SCAN DFPT Γ-point phonons, permittivity and Born charges with their ground state (12 atoms, 75 k-points, further k-points of its own for the field's response): 19 s on 16 vCPUs (AMD EPYC).", "pydefect, finite-size charge corrections, 31 runs: 2 to 6 s each on 4 vCPUs, summing to 1.9 min.", "Its runs, timed or not, include those on the perfect crystal, and the semilocal search for the defect's structures."]}}